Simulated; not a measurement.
{"material": "KTaO₃/Ba₀.₅Pb₀.₅Zr₀.₅Ge₀.₅O₃ on Ba₀.₅Pb₀.₅Zr₀.₅Ge₀.₅O₃(001)", "family": "junctions of perovskite oxides", "design": {"substrate": "Ba0.5Pb0.5Zr0.5Ge0.5O3", "face": "001", "first": "KTaO3", "second": "Ba0.5Pb0.5Zr0.5Ge0.5O3"}, "junction": "KTaO₃/Ba₀.₅Pb₀.₅Zr₀.₅Ge₀.₅O₃ on Ba₀.₅Pb₀.₅Zr₀.₅Ge₀.₅O₃(001)", "structure": "perovskite", "substrate": "Ba₀.₅Pb₀.₅Zr₀.₅Ge₀.₅O₃", "face": "(001)", "method": {"program": "dft", "version": "0.2.0 for most permittivities and relaxations of superlattices", "settings": "PAW at 520 eV. Each layer is relaxed in r²SCAN as a strained bulk crystal. Its band edges are those of a dielectric-dependent hybrid, which is PBE0 with its share of exact exchange set once to the inverse of the layer's electronic permittivity in r²SCAN. r²SCAN adds the shifts from a finer k-mesh and from spin–orbit coupling. The potentials at the atoms of an r²SCAN superlattice line up the two layers, whose middles are held while the interfaces relax, and the barriers are the mean of its two interfaces'."}, "check_against_measurements": {"summary": "The barrier for holes was compared with five measured junctions (Schafranek et al., 2011; Treske et al., 2015; Baniecki et al., 2017; Kim et al., 2019; Hoffmann et al., 2026), which are too few for a verdict. Two of the five are photoemission values that their authors think 0.3 and 0.4 eV too small, and two more junctions were left out since laboratories disagree. Its mean error was 0.58 eV in a value, more than the measured values' mean size of 0.34 eV, and 0.43 eV in a change between two junctions, which beats predicting no change (0.73 eV) only through one of the five. Two barriers calculated as 1.1 eV were measured as 0.16 and 0.30 eV, and one calculated as −0.54 eV as 0.15 eV. HSE06, which hadn't been chosen beforehand, did better on the same five, with 0.37 eV in a value and 0.16 eV in a change. The barrier for electrons did worse than predicting no change, with a mean error of 1.2 eV on six junctions, whose values were derived from valence offsets and gaps, or from tunnelling fits that their authors call underestimates (Kim et al., 2017 and 2019; Cho et al., 2021). Alloys and the gaps are unchecked.", "properties": {"barrier for holes": {"bar": "missed, with too few cases, an error in a change of 0.43 eV, against a bar of 0.35 and 0.73 for predicting no change, and an error in a value of 0.58 eV, against a bar of 0.17", "least_change_taken_as_resolved": "0.75 eV"}}, "failed": {"barrier for electrons": "an error in a change of 0.83 eV, against a bar of 0.13 and 0.27 for predicting no change"}}, "warnings": "An alloy is one small ordered cell, the interfaces are undoped, and the atoms don't vibrate. Whether a layer could be grown, or would relax its strain, separate or take another structure, is untested. Each bulk layer keeps a centre of inversion, so a ferroelectric is calculated unpolarised. The superlattice's free planes can polarise. In five junctions with a titanate, barring their moves in the plane changed the r²SCAN line-up by up to 0.05 eV. Relaxed in the DFT code's r²SCAN, eleven alloys' lattice constants lay from 0.1% below to 0.8% above the interpolated ones, so an alloy's strains can be out by that much. Two B cations in equal amounts are in rock-salt order, whose gap may be far from a random alloy's. The layers share an AO plane at one interface and a BO₂ plane at the other, and the barriers are the mean of the two. Those planes leave no charge even where the cations' valences differ, so any electron gas is left out.", "definitions": "The barrier for electrons is the second layer's conduction edge less the first's, and that for holes is the first's valence edge less the second's. Of the four methods, the last is the result, and the only one that the check against measurements speaks of. The substrate only sets the lattice in the plane. Strain is positive under tension, against a lattice that in an alloy is interpolated linearly between calculated ones.", "barriers_from_the_first_layer_into_the_second_eV": {"r²SCAN": {"electrons": 1.738, "holes": -0.256}, "HSE06": {"electrons": 1.688, "holes": -0.431}, "dielectric-dependent hybrid": {"electrons": 1.649, "holes": -0.446}, "that hybrid with spin–orbit coupling": {"electrons": 1.183, "holes": -0.456}}, "calculated_alignment": "staggered (type II)", "layers": [{"material": "KTaO₃", "is_an_ordered_model_of_an_alloy": false, "strains_along_the_cell_vectors_in_the_plane_percent": [0.85, 0.85], "principal_strains_in_the_plane_percent": [0.85, 0.85], "strain_along_the_growth_percent": -0.31, "mean_bonds_A": {"Ta–O": 2.004}, "mean_B_O_B_angles_degrees": {"in the plane": 179.9, "across the plane": 179.9}, "electronic_permittivity_r2scan": 4.94, "share_of_exact_exchange": 0.203, "orbitals_of_the_edges_r2scan": {"valence": {"O 2p": 1.0}, "conduction": {"Ta 5d": 1.0}}, "gap_eV": {"r²SCAN": 2.565, "HSE06": 3.513, "dielectric-dependent hybrid": 3.848, "that hybrid with spin–orbit coupling": 3.707}, "structure_before_relaxing_A": {"symbols": ["O", "O", "O", "O", "O", "O", "O", "O", "O", "O", "O", "O", "Ta", "Ta", "Ta", "Ta", "K", "K", "K", "K"], "cell": [[5.691, 0.0, 0.0], [0.0, 5.691, 0.0], [0.0, 0.0, 7.939548]], "positions": [[1.280475, 1.565025, -0.198499], [4.125975, 1.280475, 0.198499], [1.565025, 4.410525, -0.198499], [4.410525, 4.125975, 0.198499], [0.284535, 0.0, 1.984887], [2.560965, 2.8455, 1.984887], [1.280475, 1.565025, 4.168273], [4.125975, 1.280475, 3.771275], [1.565025, 4.410525, 4.168273], [4.410525, 4.125975, 3.771275], [-0.284535, 0.0, 5.954661], [3.130035, 2.8455, 5.954661], [0.0, 0.0, 0.0], [2.8455, 2.8455, 0.0], [0.0, 0.0, 3.969774], [2.8455, 2.8455, 3.969774], [2.8455, 0.0, 1.984887], [0.0, 2.8455, 1.984887], [2.8455, 0.0, 5.954661], [0.0, 2.8455, 5.954661]]}, "structure_after_relaxing_A": {"symbols": ["O", "O", "O", "O", "O", "O", "O", "O", "O", "O", "O", "O", "Ta", "Ta", "Ta", "Ta", "K", "K", "K", "K"], "cell": [[5.691, 0.0, 0.0], [0.0, 5.691, 0.0], [0.0, 0.0, 7.955658]], "positions": [[1.423495, 1.422031, 7.954639], [4.268995, 1.423469, 0.001019], [1.422005, 4.267531, 7.954639], [4.267505, 4.268969, 0.001019], [0.001764, -0.000397, 1.988915], [2.843736, 2.845103, 1.988915], [1.423495, 1.422031, 3.978849], [4.268995, 1.423469, 3.97681], [1.422005, 4.267531, 3.978849], [4.267505, 4.268969, 3.97681], [5.689236, 0.000397, 5.966744], [2.847264, 2.845897, 5.966744], [-0.0, 0.0, 0.0], [2.8455, 2.8455, 0.0], [-0.0, -0.0, 3.977829], [2.8455, 2.8455, 3.977829], [2.84547, 0.000314, 1.988915], [3e-05, 2.845814, 1.988915], [2.84553, -0.000314, 5.966744], [-3e-05, 2.845186, 5.966744]]}}, {"material": "Ba₀.₅Pb₀.₅Zr₀.₅Ge₀.₅O₃", "is_an_ordered_model_of_an_alloy": true, "strains_along_the_cell_vectors_in_the_plane_percent": [0.0, 0.0], "principal_strains_in_the_plane_percent": [-0.0, -0.0], "strain_along_the_growth_percent": -0.41, "mean_bonds_A": {"Zr–O": 2.099, "Ge–O": 1.92}, "mean_B_O_B_angles_degrees": {"in the plane": 179.4, "across the plane": 179.9}, "electronic_permittivity_r2scan": 5.13, "share_of_exact_exchange": 0.195, "orbitals_of_the_edges_r2scan": {"valence": {"O 2p": 0.777, "Pb 6s": 0.218}, "conduction": {"O 2s": 0.066, "O 2p": 0.063, "Zr 5s": 0.005, "Zr 4d": 0.414, "Ge 4p": 0.04, "Ba 6s": 0.013, "Ba 5p": 0.006, "Pb 6p": 0.386}}, "gap_eV": {"r²SCAN": 4.047, "HSE06": 4.77, "dielectric-dependent hybrid": 5.051, "that hybrid with spin–orbit coupling": 4.435}, "structure_before_relaxing_A": {"symbols": ["O", "O", "O", "O", "O", "O", "O", "O", "O", "O", "O", "O", "Zr", "Ge", "Ge", "Zr", "Ba", "Pb", "Ba", "Pb"], "cell": [[5.691, 0.0, 0.0], [0.0, 5.691, 0.0], [0.0, 0.0, 8.048]], "positions": [[1.280475, 1.565025, -0.201207], [4.125975, 1.280475, 0.201207], [1.565025, 4.410525, -0.201207], [4.410525, 4.125975, 0.201207], [0.28454, 0.0, 2.012], [2.56096, 2.8455, 2.012], [1.280475, 1.565025, 4.225207], [4.125975, 1.280475, 3.822793], [1.565025, 4.410525, 4.225207], [4.410525, 4.125975, 3.822793], [-0.28454, 0.0, 6.036], [3.13004, 2.8455, 6.036], [0.0, 0.0, 0.0], [2.8455, 2.8455, 0.0], [0.0, 0.0, 4.024], [2.8455, 2.8455, 4.024], [2.8455, 0.0, 2.012], [0.0, 2.8455, 2.012], [2.8455, 0.0, 6.036], [0.0, 2.8455, 6.036]]}, "structure_after_relaxing_A": {"symbols": ["O", "O", "O", "O", "O", "O", "O", "O", "O", "O", "O", "O", "Zr", "Ge", "Ge", "Zr", "Ba", "Pb", "Ba", "Pb"], "cell": [[5.691, 0.0, 0.0], [0.0, 5.691, 0.0], [0.001875, -0.000221, 8.015373]], "positions": [[1.480715, 1.49222, 8.015084], [4.212304, 1.492631, 0.000951], [1.480572, 4.198148, 8.014422], [4.212161, 4.198559, 0.000288], [0.001454, -0.000776, 2.094425], [2.842049, 2.845815, 1.913061], [1.353997, 1.366543, 4.00765], [4.338797, 1.366486, 4.007475], [1.354079, 4.324292, 4.007898], [4.338878, 4.324235, 4.007723], [5.691422, 0.000555, 5.920948], [2.850827, 2.844964, 6.102311], [0.0, 0.0, 0.0], [2.8455, 2.8455, 0.0], [0.000938, -0.000111, 4.007686], [2.846438, 2.845389, 4.007686], [2.846756, 3.2e-05, 2.003747], [0.006506, 2.846022, 2.003604], [2.84612, -0.000253, 6.011626], [-0.004631, 2.844756, 6.011769]]}}], "superlattice": {"thicknesses_A": {"Ba₀.₅Pb₀.₅Zr₀.₅Ge₀.₅O₃": 22.0, "KTaO₃": 25.9}, "atoms_held": [1, 3, 6, 8, 11, 14, 17, 20, 23, 26, 29, 31, 34, 36, 39, 42, 45, 48, 51, 53, 56, 59, 63, 66, 70, 73, 76, 79, 82, 85, 89, 92, 95, 98, 102, 105, 108, 111, 115, 118], "structure_before_relaxing_A": {"symbols": ["O", "O", "O", "O", "O", "O", "O", "O", "O", "O", "O", "O", "O", "O", "O", "O", "O", "O", "O", "O", "O", "O", "O", "O", "O", "O", "O", "O", "O", "O", "O", "O", "O", "Zr", "Zr", "Zr", "Ge", "Ge", "Ge", "Ge", "Ge", "Zr", "Zr", "Zr", "Ba", "Ba", "Ba", "Pb", "Pb", "Pb", "Ba", "Ba", "Pb", "Pb", "Pb", "O", "O", "O", "O", "O", "O", "O", "O", "O", "O", "O", "O", "O", "O", "O", "O", "O", "O", "O", "O", "O", "O", "O", "O", "O", "O", "O", "O", "O", "O", "O", "O", "O", "O", "O", "O", "O", "O", "O", "Ta", "Ta", "Ta", "Ta", "Ta", "Ta", "Ta", "Ta", "Ta", "Ta", "Ta", "Ta", "Ta", "K", "K", "K", "K", "K", "K", "K", "K", "K", "K", "K", "K", "K"], "cell": [[5.691, 0.0, 0.0], [0.0, 5.691, 0.0], [0.005156, -0.000608, 47.898164]], "positions": [[1.483996, 1.491833, 47.897875], [1.480715, 1.49222, 8.015084], [1.48259, 1.491999, 16.030457], [4.214179, 1.49241, 8.016324], [4.216054, 1.492189, 16.031697], [1.483853, 4.197761, 47.897213], [1.480572, 4.198148, 8.014422], [1.482447, 4.197927, 16.029795], [4.214036, 4.198338, 8.015661], [4.215911, 4.198117, 16.031034], [0.001454, 5.690224, 2.094425], [0.003329, 5.690003, 10.109798], [0.005204, 5.689782, 18.125171], [2.842049, 2.845815, 1.913061], [2.843924, 2.845594, 9.928434], [2.845799, 2.845373, 17.943807], [1.353997, 1.366543, 4.00765], [1.355872, 1.366322, 12.023023], [1.357747, 1.366101, 20.038396], [4.338797, 1.366486, 4.007475], [4.340672, 1.366265, 12.022848], [4.342547, 1.366044, 20.038221], [1.354079, 4.324292, 4.007898], [1.355954, 4.324071, 12.023271], [1.357829, 4.32385, 20.038644], [4.338878, 4.324235, 4.007723], [4.340753, 4.324014, 12.023096], [4.342628, 4.323793, 20.038469], [5.691422, 0.000555, 5.920948], [0.002297, 0.000334, 13.936321], [2.850827, 2.844964, 6.102311], [2.852702, 2.844743, 14.117684], [2.854577, 2.844522, 22.133057], [-0.0, 0.0, 0.0], [0.001875, 5.690779, 8.015373], [0.00375, 5.690558, 16.030746], [2.847375, 2.845279, 8.015373], [2.84925, 2.845058, 16.030746], [0.000938, 5.690889, 4.007686], [0.002813, 5.690668, 12.023059], [0.004688, 5.690447, 20.038432], [2.846438, 2.845389, 4.007686], [2.848313, 2.845168, 12.023059], [2.850188, 2.844947, 20.038432], [2.846756, 3.2e-05, 2.003747], [2.848631, 5.690811, 10.01912], [2.850506, 5.69059, 18.034493], [0.006506, 2.846022, 2.003604], [0.008381, 2.845801, 10.018977], [0.010256, 2.84558, 18.03435], [2.84612, 5.690747, 6.011626], [2.847995, 5.690526, 14.026999], [5.686369, 2.844756, 6.011769], [5.688244, 2.844535, 14.027142], [5.690119, 2.844314, 22.042515], [1.428651, 1.421423, 24.030171], [1.428651, 1.421423, 31.985829], [1.428651, 1.421423, 39.941487], [4.274151, 1.422861, 24.032209], [4.274151, 1.422861, 31.987867], [4.274151, 1.422861, 39.943525], [4.268995, 1.423469, 0.001019], [1.427161, 4.266923, 24.030171], [1.427161, 4.266923, 31.985829], [1.427161, 4.266923, 39.941487], [4.272661, 4.268361, 24.032209], [4.272661, 4.268361, 31.987867], [4.272661, 4.268361, 39.943525], [4.267505, 4.268969, 0.001019], [0.00692, 5.689995, 26.020105], [0.00692, 5.689995, 33.975763], [0.00692, 5.689995, 41.931421], [2.848892, 2.844495, 26.020105], [2.848892, 2.844495, 33.975763], [2.848892, 2.844495, 41.931421], [1.428651, 1.421423, 28.010039], [1.428651, 1.421423, 35.965697], [1.428651, 1.421423, 43.921355], [4.274151, 1.422861, 28.008], [4.274151, 1.422861, 35.963658], [4.274151, 1.422861, 43.919316], [1.427161, 4.266923, 28.010039], [1.427161, 4.266923, 35.965697], [1.427161, 4.266923, 43.921355], [4.272661, 4.268361, 28.008], [4.272661, 4.268361, 35.963658], [4.272661, 4.268361, 43.919316], [0.003392, -0.000211, 22.042276], [0.003392, -0.000211, 29.997934], [5.694392, -0.000211, 37.953592], [5.694392, -0.000211, 45.90925], [2.85242, 2.845289, 29.997934], [2.85242, 2.845289, 37.953592], [2.85242, 2.845289, 45.90925], [0.005156, 5.690392, 24.03119], [0.005156, 5.690392, 31.986848], [0.005156, 5.690392, 39.942506], [2.850656, 2.844892, 24.03119], [2.850656, 2.844892, 31.986848], [2.850656, 2.844892, 39.942506], [2.8455, 2.8455, -0.0], [0.005156, 5.690392, 28.009019], [0.005156, 5.690392, 35.964677], [0.005156, 5.690392, 43.920335], [2.850656, 2.844892, 28.009019], [2.850656, 2.844892, 35.964677], [2.850656, 2.844892, 43.920335], [2.850626, -0.000294, 26.020105], [2.850626, -0.000294, 33.975763], [2.850626, -0.000294, 41.931421], [0.005186, 2.845206, 26.020105], [0.005186, 2.845206, 33.975763], [0.005186, 2.845206, 41.931421], [2.850686, 5.690078, 22.042276], [2.850686, 5.690078, 29.997934], [2.850686, 5.690078, 37.953592], [2.850686, 5.690078, 45.90925], [0.005126, 2.844578, 29.997934], [0.005126, 2.844578, 37.953592], [0.005126, 2.844578, 45.90925]]}, "structure_after_relaxing_A": {"symbols": ["O", "O", "O", "O", "O", "O", "O", "O", "O", "O", "O", "O", "O", "O", "O", "O", "O", "O", "O", "O", "O", "O", "O", "O", "O", "O", "O", "O", "O", "O", "O", "O", "O", "Zr", "Zr", "Zr", "Ge", "Ge", "Ge", "Ge", "Ge", "Zr", "Zr", "Zr", "Ba", "Ba", "Ba", "Pb", "Pb", "Pb", "Ba", "Ba", "Pb", "Pb", "Pb", "O", "O", "O", "O", "O", "O", "O", "O", "O", "O", "O", "O", "O", "O", "O", "O", "O", "O", "O", "O", "O", "O", "O", "O", "O", "O", "O", "O", "O", "O", "O", "O", "O", "O", "O", "O", "O", "O", "O", "Ta", "Ta", "Ta", "Ta", "Ta", "Ta", "Ta", "Ta", "Ta", "Ta", "Ta", "Ta", "Ta", "K", "K", "K", "K", "K", "K", "K", "K", "K", "K", "K", "K", "K"], "cell": [[5.691, 0.0, 0.0], [0.0, 5.691, 0.0], [0.005156, -0.000608, 47.898164]], "positions": [[1.47472, 1.453561, 47.966138], [1.480715, 1.49222, 8.015084], [1.483771, 1.491043, 16.032201], [4.214179, 1.49241, 8.016324], [4.215117, 1.491262, 16.032694], [1.470352, 4.228437, 47.969858], [1.480572, 4.198148, 8.014422], [1.483466, 4.198869, 16.031845], [4.214036, 4.198338, 8.015661], [4.214902, 4.199173, 16.032333], [0.00083, 5.691031, 2.140154], [0.003329, 5.690003, 10.109798], [0.004409, 5.690525, 18.128389], [2.854462, 2.843742, 1.998953], [2.843924, 2.845594, 9.928434], [2.848095, 2.845467, 17.938262], [1.355567, 1.365984, 4.044753], [1.355872, 1.366322, 12.023023], [1.333564, 1.381513, 20.047575], [4.346834, 1.374644, 4.04478], [4.340672, 1.366265, 12.022848], [4.366498, 1.38164, 20.047787], [1.348031, 4.315797, 4.045178], [1.355954, 4.324071, 12.023271], [1.333267, 4.308707, 20.047495], [4.339651, 4.321402, 4.043722], [4.340753, 4.324014, 12.023096], [4.366288, 4.309087, 20.048012], [5.691837, -0.000985, 5.937486], [0.002297, 0.000334, 13.936321], [2.84812, 2.844975, 6.134842], [2.852702, 2.844743, 14.117684], [2.851934, 2.845255, 22.094591], [0.000447, -0.002008, -0.000808], [0.001875, 5.690779, 8.015373], [0.003911, 5.690594, 16.036326], [2.847375, 2.845279, 8.015373], [2.849228, 2.845189, 16.029155], [0.001768, 5.689971, 4.028067], [0.002813, 5.690668, 12.023059], [0.004498, 5.69074, 20.055862], [2.844469, 2.844493, 4.057802], [2.848313, 2.845168, 12.023059], [2.85006, 2.845471, 20.028554], [2.846027, -0.001183, 2.037917], [2.848631, 5.690811, 10.01912], [2.85012, 5.690902, 18.062994], [-0.010807, 2.843007, 2.129821], [0.008381, 2.845801, 10.018977], [0.00721, 2.845118, 18.009119], [2.847859, 5.69033, 6.028913], [2.847995, 5.690526, 14.026999], [5.69162, 2.845452, 6.053737], [5.688244, 2.844535, 14.027142], [5.69359, 2.844879, 21.828725], [1.422274, 1.426703, 24.024398], [1.428651, 1.421423, 31.985829], [1.430131, 1.423475, 39.928332], [4.279276, 1.426754, 24.024883], [4.274151, 1.422861, 31.987867], [4.272324, 1.423472, 39.929407], [4.233939, 1.460637, 0.070649], [1.422256, 4.264032, 24.024377], [1.427161, 4.266923, 31.985829], [1.430095, 4.265778, 39.928375], [4.279086, 4.264167, 24.024892], [4.272661, 4.268361, 31.987867], [4.272435, 4.265697, 39.929425], [4.230759, 4.230081, 0.069051], [0.005454, 5.690739, 26.005367], [0.00692, 5.689995, 33.975763], [0.006461, 5.689853, 41.900162], [2.850501, 2.845222, 26.028927], [2.848892, 2.844495, 33.975763], [2.851141, 2.844182, 41.90854], [1.428641, 1.422849, 28.006571], [1.428651, 1.421423, 35.965697], [1.432923, 1.425378, 43.884249], [4.272922, 1.422883, 28.006088], [4.274151, 1.422861, 35.963658], [4.270421, 1.425039, 43.884236], [1.428726, 4.267767, 28.006575], [1.427161, 4.266923, 35.965697], [1.432943, 4.262585, 43.884301], [4.272874, 4.26769, 28.006082], [4.272661, 4.268361, 35.963658], [4.270382, 4.262949, 43.883761], [0.004489, -0.000175, 22.018689], [0.004525, -0.000428, 29.993827], [5.694392, -0.000211, 37.953592], [5.697749, -0.002116, 45.834199], [2.851474, 2.84506, 29.999371], [2.85242, 2.845289, 37.953592], [2.852923, 2.843872, 45.880341], [0.00414, 5.690918, 23.990874], [0.005156, 5.690392, 31.986848], [0.005704, 5.690015, 39.937253], [2.849455, 2.845439, 24.051325], [2.850656, 2.844892, 31.986848], [2.851454, 2.844516, 39.920824], [2.845518, 2.843622, -0.070503], [0.005396, 5.690891, 27.994681], [0.005156, 5.690392, 35.964677], [0.005489, 5.689632, 43.902185], [2.85098, 2.845391, 28.01858], [2.850656, 2.844892, 35.964677], [2.850993, 2.844219, 43.863684], [2.850526, -9.2e-05, 26.021985], [2.850626, -0.000294, 33.975763], [2.851203, -0.001145, 41.904207], [0.004952, 2.845377, 26.021712], [0.005186, 2.845206, 33.975763], [0.005909, 2.844324, 41.904991], [2.849848, 5.690581, 22.016897], [2.850709, 5.690585, 29.997521], [2.850686, 5.690078, 37.953592], [2.851351, 5.689166, 45.857813], [0.005284, 2.845087, 29.997557], [0.005126, 2.844578, 37.953592], [0.005663, 2.843103, 45.873215]]}}, "run_times": ["r²SCAN relaxation of a strained layer in the DFT code, 4 runs (20 atoms): 28 to 63 s each on 16 vCPUs (Intel Xeon).", "r²SCAN bands and permittivity of a strained layer in the DFT code, 2 runs (20 atoms): 86 to 90 s each on 16 vCPUs (AMD EPYC, Intel Xeon).", "r²SCAN, HSE06, dielectric-dependent hybrid and spin–orbit levels of a strained layer in the DFT code, 2 runs (20 atoms): 149 to 225 s each on 16 vCPUs (AMD EPYC).", "r²SCAN relaxation of the superlattice (120 atoms): 232 s on 16 vCPUs (AMD EPYC)."]}